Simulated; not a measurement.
{"formula": "Sc2RuZn4", "space_group": "P4/nmm", "property": "optical response and colour of a metal", "method": {"name": "r²SCAN", "program": "dft", "known_error": "In our tests on 21 metals, its reflectance near 633 nm missed the measured one by 4 percentage points in the median, but by 19 to 28 in copper, TiN and AuAl₂, and in an earlier test by 38 in VN."}, "notes": ["The spectrum is that of independent particles, without local fields or spin–orbit coupling. The free electrons' damping isn't calculated, but taken as 0.1 eV. The transitions between bands are smeared by 0.1 eV, and their lifetimes, which would smooth peaks and dips, are left out.", "A reflectance is a flat surface's at normal incidence, and the colour is that of its mirror reflection in daylight. They and ε are means over polarisations. The film is free-standing and has that mean ε, and the sunlight is AM1.5G. The sphere is far smaller than the wavelength, and a value for a range is a mean over photon energy. The dip is the lowest clear local minimum from 390 to 750 nm, and its place is only rough.", "The lowest plasmon is taken as the first energy at which ε₁ rises through zero with an ε₂ under 2, or under 5 if that zero is sharp. The strongest peak of energy loss can lie far higher. Over 8 eV ε₁ often grazes zero, so the plasmon can be many eV wide, and another zero could have counted. Its energy hasn't been tested against measurement."], "values": {"unscreened_plasma_energy_of_free_electrons_eV": 1.83, "least_unscreened_plasma_energy_over_polarisations_eV": 1.72, "polarisation_of_plasmon_and_onset": "none, as they are those of the mean ε", "lowest_plasmon_eV": 14.57, "interband_onset_eV": null, "reflectance_percent": {"450 nm": 56, "550 nm": 54, "633 nm": 56, "650 nm": 58}, "permittivity_at_633_nm": {"ε1": 2.4, "ε2": 24}, "dip_in_reflectance": {"wavelength_nm": 400, "reflectance_percent": 52}, "interband_ε2": {"0.5 eV": 12, "0.75 eV": 25, "1 eV": 31, "1.25 eV": 41, "1.5 eV": 35, "2 eV": 23, "3 eV": 17, "5 eV": 8.3}, "colour_CIELAB": {"L*": 79, "a*": 1, "b*": 0, "C*": 1}, "sunlight_absorbed_by_an_opaque_piece_percent": 43, "daylight_through_a_10_nm_film_percent": 19, "width_of_hyperbolic_range_eV": 0.0, "absorption_of_a_small_sphere_in_water_um2_per_um3": {"400 to 700 nm": 13, "700 to 1350 nm": 2.9}, "mean_interband_ε2_from_800_to_2500_nm": 31}, "structure": {"origin_choice": 2, "cell": {"a": 6.744, "c": 4.92}, "sites": [["Sc", "2a", 0.75, 0.25, 0], ["Sc", "2c", 0.25, 0.25, 0.2465], ["Ru", "2b", 0.75, 0.25, 0.5], ["Zn", "8j", 0.0592, 0.0592, 0.7291]], "relaxed_in": "r²SCAN", "starting_structure": "a guess, made by putting other elements into another crystal's structure, and relaxing or resizing it with learned potentials"}, "ground_state": {"method": "r²SCAN", "program": "dft", "energy_above_hull_meV_per_atom": 0, "magnetic_order": "none"}, "notes_on_the_results": {"notes": ["The free electrons' plasma energy is 1.83 eV (1.9 across c and 1.7 along c). The mean ε₁ first rises through zero at 0.26 eV, but with an ε₂ of 18 that is too damped to count as a plasmon. The lowest zero that is sharp, or has little loss, is the plasmon at 14.57 eV.", "Up to 8 eV, the mean ε₂ of the transitions between bands has local peaks of 41 at 1.3 eV and 8.3 at 5.0 eV. It is already over 1 at 0.3 eV, the lowest energy that is looked at, so no onset is given. A clear window, in which it stays under 1 just above the plasmon, is looked for only where the plasmon lies under 5 eV.", "At 633 nm, by axis, ε is −2.4 + 19i across c and 12 + 35i along c. Depending on the polarisation, it reflects 55% across c and 59% along c, a contrast of 3 points by the unrounded values.", "The absorption of a small sphere of it in water has no strong, clear peak between 0.5 and 5 eV, but rises to 56 μm² per μm³ by 5 eV. The sphere's plasmon needs ε₁ near −3.5 and a small ε₂.", "From 4.47 eV to 5.06 eV, ε₁ is negative for one polarisation and positive for another, and that is the widest of several such stretches. But to count as hyperbolic it has to be larger in size than ε₂ in both, and no such range is 0.05 eV wide. Within that stretch it comes nearest at 4.80 eV, where ε is 0.90 + 7.1i across c and −4.0 + 8.3i along c."]}, "run_times": {"this_property": ["r²SCAN single point with independent-particle optics (14 atoms, 300 k-points, 150-point k-mesh for the optics, 186 bands, k·p interpolation between the k-points): 1.8 min on 4 vCPUs (AMD EPYC)."]}}